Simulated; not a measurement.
{"formula": "Mn2AlB2", "space_group": "P4/mbm", "property": "surface energy and work function", "of": {"face": "(1 0 0)", "termination": "Mn, with B at 0.31 Å beneath it as cut"}, "method": {"name": "r²SCAN on a slab", "program": "dft", "known_error": "In our r²SCAN tests on four faces of Fe and Ni, work functions were 0.25 to 1.0 eV too low, and Fe's mean surface energy matched measurement; other magnets' are untested."}, "notes": ["The slab was started in the crystal's magnetic order, and no other was tried at the face.", "The surface stress is rough: in our test on one face of a metal, it went from 0.8 to 1.9 N/m with the mesh and the thickness.", "The moments are sizes, for each element's outermost atoms, however deep those lie. Each is within a sphere whose radius is about 0.4 of its atom's shortest bond, so a change in that bond at the face changes the value by that alone.", "The cut breaks 25.5 Mn–Al (2.50 Å), 25.5 Mn–B (2.21 Å), 25.5 Mn–Mn (2.93 Å) and 12.7 Al–B (2.25 Å) bonds per nm², for the two new faces together.", "The slab is bare and stoichiometric. A learned potential (PET-OMat) chose its cut and starting positions, from which r²SCAN relaxed it. A reconstruction may have been missed, and no other thickness was tried.", "The remaining notes are on the crystal's structure and ground state.", "r²SCAN can give a metal moments that are too large, or that the real one lacks, and can choose the wrong order."], "caution": "Some of these results are doubtful; see the notes after them.", "structure": {"cell": {"a": 5.583, "c": 2.814}, "sites": [["Mn", "4g", 0.1704, 0.6704, 0], ["Al", "2b", 0, 0, 0.5], ["B", "4h", 0.3857, 0.8857, 0.5]], "relaxed_in": "r²SCAN", "starting_structure": "a calculated one from the Alexandria database", "slab": {"atoms": 40, "thickness_A": 11.2, "surface_cell": {"a": 5.58, "b": 5.63, "gamma": 90.0}}}, "values": {"surface_energy_J_per_m2": 2.72, "work_function_eV": 4.54, "tensile_surface_stress_averaged_over_directions_N_per_m": -1.6, "outer_atoms_move_out_from_slab_middle_A": {"Mn": 0.18}, "moment_within_spheres_of_topmost_atoms_μB": {"Mn": 2.91}, "their_moment_within_spheres_in_the_crystal_μB": {"Mn": 1.11}}, "ground_state": {"method": "r²SCAN", "program": "dft", "energy_above_hull_meV_per_atom": 39, "magnetic_order": "antiferromagnetic"}, "notes_on_the_results": {"notes": ["Those differ slightly, which adds to the error of any difference between the runs, and can by itself fail a check.", "The remaining notes are on the crystal's structure and ground state.", "The crystal lies 39 meV per atom above another structure of this formula, a measured one (COD 1534243) in space group Cmmm."]}, "run_times": {"this_property": ["The learned potential PET-OMat, first guess at the structure, which DFT may not use (20 atoms): 10 s on 4 vCPUs (Intel Xeon).", "The learned potential PET-OMat, screening and relaxations of candidate slabs, 4 runs: from 50 s (at most 96 atoms, 1 face) to 3.5 min (at most 179 atoms, 6 faces) on 16 vCPUs, summing to 8.4 min.", "r²SCAN relaxation in a fixed cell, 3 runs (spin-polarised, cell with vacuum, 6 steps): from 46 s to 3.7 min (both of those: 60 atoms, 35 k-points) on 16 vCPUs, summing to 5.7 min.", "r²SCAN single point, 7 runs (spin-polarised): from 31 s (40 atoms, 100 k-points, cell with vacuum) to 5.3 min (60 atoms, 70 k-points, cell with vacuum) on 16 vCPUs, summing to 15 min.", "r²SCAN relaxation in a fixed cell, with its SCF unconverged (60 atoms, 35 k-points, spin-polarised, cell with vacuum): 31 min on 16 vCPUs (Intel Xeon).", "r²SCAN relaxation in a fixed cell (60 atoms, 35 k-points, spin-polarised, cell with vacuum, 7 steps): 94 min on 32 vCPUs (Intel Xeon).", "Together these used 66 vCPU-hours.", "These runs were for 4 cuts of its faces together."]}}